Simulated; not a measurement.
{"formula": "TlAlMo2O8", "space_group": "P-3m1", "property": "Seebeck coefficient against doping and temperature", "of": {"carriers": "electrons"}, "method": {"name": "Boltzmann equation at a constant relaxation time, on HSE06's bands with spin–orbit coupling, as our own script fitted them to its levels and r²SCAN's", "program": "The DFT code and BoltzTraP2 26.3.1", "known_error": "In our only tests with gaps over 1 eV in r²SCAN, on three oxides and TiCoSb, whose gaps reach 2.2 eV, it fell short of all 14 measured coefficients, typically by a third."}, "notes": ["BoltzTraP2 interpolated the bands from 98 k-points that symmetry leaves distinct, and misses further points near the edges by about 5 meV.", "Each mass is that of one parabolic band with as many electrons and the same conductivity or Seebeck coefficient.", "The values without an axis are for grains of all orientations side by side.", "While one sign of carrier conducts, the coefficient depends on how the relaxation time changes with energy, and not on its length. The second set of values has scattering in proportion to the density of states, which in doped crystals missed measurements by more, nearly always falling short, and sometimes had the wrong sign.", "Doping only moves the Fermi level in the static crystal's bands, which is crude at 10²¹ per cm³. Phonon drag and polarons are left out, and whether the crystal can be so doped or so heated isn't calculated.", "The remaining notes are on the crystal's structure and ground state.", "In a wide-gap oxide of Ti, V, Nb, Ta, Mo or W, the gap in r²SCAN is typically 0 to 15% below the measured edge of absorption, by our tests."], "caution": "Some of these results are doubtful; see the notes after them.", "values": {"net_doping_per_cm3": [1e+18, 1e+19, 1e+20, 1e+21], "seebeck_coefficient_microvolt_per_K": {"300 K": [-748, -551, -357, -183], "600 K": [-822, -623, -425, -227], "900 K": [-844, -646, -447, -247]}, "seebeck_coefficient_with_scattering_by_density_of_states_microvolt_per_K": {"300 K": [-617, -420, -234, -114], "600 K": [-758, -560, -364, -183], "900 K": [-810, -612, -414, -220]}, "seebeck_coefficient_by_axis_microvolt_per_K": {"a": {"300 K": [-742, -544, -351, -179], "600 K": [-820, -622, -424, -226], "900 K": [-844, -645, -447, -247]}, "c": {"300 K": [-777, -579, -384, -197], "600 K": [-828, -629, -431, -230], "900 K": [-846, -648, -449, -248]}}, "conductivity_over_relaxation_time_1e18_per_ohm_m_s": {"300 K": [0.0069, 0.069, 0.68, 6.4], "600 K": [0.0058, 0.058, 0.58, 5.6], "900 K": [0.0047, 0.047, 0.47, 4.5]}, "conductivity_over_relaxation_time_by_axis_1e18_per_ohm_m_s": {"a": {"300 K": [0.0085, 0.085, 0.83, 7.7], "600 K": [0.0069, 0.069, 0.69, 6.6], "900 K": [0.0055, 0.055, 0.55, 5.3]}, "c": {"300 K": [0.0038, 0.038, 0.38, 3.9], "600 K": [0.0036, 0.036, 0.36, 3.5], "900 K": [0.0029, 0.029, 0.29, 2.8]}}, "fermi_level_above_the_conduction_band_bottom_eV": {"300 K": [-0.15, -0.08, -0.02, 0.05], "600 K": [-0.37, -0.25, -0.13, 0.0], "900 K": [-0.6, -0.42, -0.25, -0.06]}, "conductivity_mass_in_electron_masses": {"300 K": [4.1, 4.1, 4.1, 4.4], "600 K": [4.9, 4.9, 4.9, 5.1], "900 K": [6.0, 6.0, 6.1, 6.3]}, "seebeck_mass_in_electron_masses": {"300 K": [7.2, 7.2, 7.4, 8.3], "600 K": [6.3, 6.3, 6.3, 6.1], "900 K": [5.0, 5.0, 5.0, 4.8]}, "highest_power_factor_over_relaxation_time_1e10_W_per_m_K2_s": {"300 K": 21, "600 K": 29, "900 K": 27}, "doping_at_that_power_factor_per_cm3": {"300 K": 1e+21, "600 K": 1e+21, "900 K": 1e+21}, "seebeck_coefficient_at_that_power_factor_microvolt_per_K": {"300 K": -183, "600 K": -227, "900 K": -247}, "gap_of_these_bands_eV": 5.18}, "structure": {"cell": {"a": 5.566, "c": 7.362}, "sites": [["Tl", "1a", 0, 0, 0], ["Al", "1b", 0, 0, 0.5], ["Mo", "2d", "1/3", "2/3", 0.2738], ["O", "2d", "1/3", "2/3", 0.0397], ["O", "6i", 0.1582, 0.8418, 0.3491]], "relaxed_in": "r²SCAN", "starting_structure": "a calculated one from the Materials Project"}, "ground_state": {"method": "r²SCAN", "program": "dft", "energy_above_hull_meV_per_atom": 0, "magnetic_order": "none"}, "notes_on_the_results": {"notes": ["The bands are r²SCAN's, corrected by a fit to HSE06's own levels at 92 k-points. Near the edges the fit misses a point that is left out of it by about 28 meV, on average.", "The bands have a gap of 5.18 eV, against a gap of 4.30 eV in r²SCAN with spin–orbit coupling.", "Within 0.3 eV of their bottom, the conduction bands have minima at A (one valley), at A (one valley, 0.08 eV higher) and at Γ (one valley, 0.27 eV higher). Near the valence band's top the fit misses one of HSE06's own levels by 104 meV. Valleys with a barrier of under 15 meV between them count as one.", "The highest power factor is sought among the dopings of 10¹⁷ to 10²¹ per cm³ that give the coefficient the carriers' own sign, and leave the Fermi level within 0.5 eV of the gap. At 300, 600 and 900 K it is still rising at one of those limits."]}, "run_times": {"this_property": ["r²SCAN+SOC single point with band energies, 3 runs (12 atoms, 48 k-points): from 8 s (bands at 31 k-points) to 13 s (bands at 63 k-points) on 16 vCPUs (AMD EPYC), summing to 30 s.", "r²SCAN+SOC single point with band energies (12 atoms, 48 k-points, bands at 6 k-points): 18 s on 4 vCPUs (Intel Xeon).", "Gaussian-process model of a hybrid's correction to the bands, 5 runs: 2 to 4 s each on 4 vCPUs (AMD EPYC), summing to 12 s.", "HSE06+SOC single point with band energies, 4 runs (12 atoms, 18 k-points, light settings): from 84 s (bands at 20 k-points) to 96 s (bands at 26 k-points) on 16 vCPUs (AMD EPYC), summing to 6.0 min.", "BoltzTraP2, band interpolation and Boltzmann transport (12 atoms, 12 bands, 98 irreducible k-points): 5 s on 4 vCPUs (AMD EPYC).", "BoltzTraP2, band interpolation and search for valleys (12 atoms, 12 bands, 98 irreducible k-points): 2 s on 4 vCPUs (AMD EPYC).", "Together these used 1.8 vCPU-hours."]}}